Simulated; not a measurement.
{"formula": "Zr2Ir3PtSi4", "space_group": "P-4m2", "property": "plasma frequency and Fermi velocity", "method": {"name": "r²SCAN", "program": "The DFT code and BoltzTraP2 26.3.1", "known_error": "In our tests on 28 metals, its plasma frequencies missed the measured ones by 13% in the median and were mostly too high, most of all in the magnets Fe and FeSn, at 1.7 and 2.6 times the measured."}, "notes": ["BoltzTraP2 interpolated the bands from 315 irreducible k-points. The sums over the Fermi surface are at 300 K, without spin–orbit coupling. The plasma frequency is Drude's, unscreened. All electrons are taken to have one mean free path λ, which isn't calculated. Correlations that make electrons heavier are left out."], "values": {"plasma_frequency_eV": 3.86, "rms_fermi_velocity_1e5_m_per_s": 5.72, "resistivity_times_mean_free_path_1e-16_ohm_m2": 19.2, "lowest_plasma_frequency_eV": 3.22, "highest_plasma_frequency_eV": 4.15, "resistivity_times_mean_free_path_along_best_axis_1e-16_ohm_m2": 16.7, "resistivity_times_mean_free_path_along_worst_axis_1e-16_ohm_m2": 27.4}, "structure": {"cell": {"a": 3.967, "c": 10.028}, "sites": [["Zr", "2g", 0, 0.5, 0.2476], ["Ir", "1a", 0, 0, 0], ["Ir", "2g", 0, 0.5, 0.63], ["Pt", "1b", 0.5, 0.5, 0], ["Si", "1c", 0.5, 0.5, 0.5], ["Si", "1d", 0, 0, 0.5], ["Si", "2g", 0, 0.5, 0.8588]], "relaxed_in": "r²SCAN", "starting_structure": "a calculated one from the Alexandria database"}, "ground_state": {"method": "r²SCAN", "program": "dft", "energy_above_hull_meV_per_atom": 46, "magnetic_order": "none"}, "notes_on_the_results": {"notes": ["The plasma frequency is 4.15 eV in the ab plane and 3.22 along c, with a root mean square of 3.86. On their own k-mesh, these sums have 0.28 states per eV and atom at the Fermi level.", "The resistivity times λ is 16.7 × 10⁻¹⁶ Ω m² in the ab plane and 27.4 along c, with a harmonic mean of 19.2."]}, "run_times": {"this_property": ["r²SCAN single point with band energies (10 atoms, 294 k-points, bands at 56 k-points): 20 s on 4 vCPUs (AMD EPYC).", "r²SCAN single point with band energies, 4 runs (10 atoms, 294 k-points): from 12 s (bands at 140 k-points) to 21 s (bands at 320 k-points) on 16 vCPUs (AMD EPYC), summing to 65 s.", "BoltzTraP2, band interpolation and Boltzmann transport, 3 runs (10 atoms, 4 bands): from 5 s (56 irreducible k-points) to 6 s (315 irreducible k-points) on 4 vCPUs (AMD EPYC), summing to 16 s.", "Together these used 20 vCPU-minutes."]}}